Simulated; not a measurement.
{"formula": "Lu2Rh2O7", "space_group": "Fd-3m", "property": "electric field gradients and quadrupole couplings", "method": {"name": "r²SCAN", "program": "dft", "known_error": "In our tests on 74 crystals, none a known magnet or with a U, 83 quadrupole couplings lay typically 10% from the measured ones, but small ones can be far off, and in four salts with nearly degenerate d orbitals Fe's Mössbauer splittings were mostly 1.6 to 3 times too large."}, "notes": ["The gradients are for atoms at rest. Vzz is the tensor's principal value of largest size. A coupling is the size of eQVzz/h, for the isotope's tabulated quadrupole moment Q (Stone, IAEA, INDC(NDS)-0833, 2021). A site's number counts its element's sites in the structure's order.", "Spin–orbit coupling is left out, which can move the gradients at and beside Lu. In our tests it moved some heavy elements' by next to nothing, and Bi's in Bi₂Se₃ by over half.", "The gradients are those of the magnetic state, whose order, uneven filling of the orbitals or slight distortion can give a site a gradient or an asymmetry that the structure's symmetry forbids. Where it makes a site's atoms differ, the largest is given. An NQR line leaves out the hyperfine field of that order, which would split it.", "The remaining notes are on the crystal's structure and ground state.", "Without a U, r²SCAN can turn an insulating oxide or halide with moments into a metal.", "r²SCAN can give a metal moments that are too large, or that the real one lacks, and can choose the wrong order."], "caution": "Some of these results are doubtful; see the notes after them.", "structure": {"origin_choice": 2, "cell": {"a": 10.015}, "sites": [["Lu", "16c", 0, 0, 0], ["Rh", "16d", 0.5, 0.5, 0.5], ["O", "8a", 0.125, 0.125, 0.125], ["O", "48f", 0.4119, 0.125, 0.125]], "relaxed_in": "r²SCAN", "starting_structure": "a guess, made by putting other elements into another crystal's structure, and relaxing or resizing it with learned potentials"}, "values": {"sites": {"Lu": {"Vzz_1e21_V_per_m2": -26.3, "asymmetry": 0.0, "isotope": "175Lu", "quadrupole_coupling_size_MHz": 2218, "highest_NQR_line_MHz": 475}, "Rh": {"Vzz_1e21_V_per_m2": -7.41, "asymmetry": 0.0}, "O1": {"Vzz_1e21_V_per_m2": 0.0}, "O2": {"Vzz_1e21_V_per_m2": 7.04, "asymmetry": 0.7, "Vzz_axis": "along ⟨110⟩", "isotope": "17O", "quadrupole_coupling_size_MHz": 4.36, "highest_NQR_line_MHz": 1.21}}}, "ground_state": {"method": "r²SCAN", "program": "dft", "energy_above_hull_meV_per_atom": 0, "magnetic_order": "ferromagnetic"}, "notes_on_the_results": {"notes": ["By Löwdin's projections, O2's p orbital along the axis of Vzz holds 1.52 electrons, and the two across it 1.70 each on average. These counts move charge from anions to cations, so they compare only between sites with like neighbours, and to about 0.03 electron. In our tests an imbalance of under 0.2 electron followed the gradient poorly.", "At Lu and Rh, a coarser mesh of k-points may change the gradient by up to a quarter, or by 0.04 × 10²¹ V/m² where it is small.", "The remaining notes are on the crystal's structure and ground state.", "The Rh ions lie on a symmetry axis and, by a rough count from the net moment, may have their d level partly filled, and no run started from a Jahn–Teller distortion that alternates from ion to ion. So r²SCAN could have missed a gap that needs such a distortion, or an order of the orbitals or charges.", "The ground state leaves out spin–orbit coupling, which is strong on Rh, and can change or remove the moments, and with them the order and any gap."]}, "run_times": {"this_property": ["r²SCAN single point with electric field gradients, 2 runs (22 atoms, spin-polarised): 12 s (7×7×7 k-mesh) and 50 s (9×9×9 k-mesh) on 16 vCPUs.", "r²SCAN single point (22 atoms, 8×8×8 k-mesh, spin-polarised): 64 s on 16 vCPUs (Intel Xeon).", "Together these used 34 vCPU-minutes."]}}